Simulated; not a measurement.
{"material": "amorphous In₇₅Zn₁₉Sn₆ oxide", "nominal_atomic_percent": {"In": 30.8, "O": 58.93, "Sn": 2.46, "Zn": 7.8}, "how_its_cells_were_made": "The learned potential PET-MAD-S 1.6 cooled 6 melts of about 97 atoms (starting temperature 3200 to 3600 K) at 75 to 650 K/ps, with its pressure corrected to DFT's, to 45% of their starting temperature, and then to 300 K in a few ps. VASP, in r²SCAN+rVV10 without spin, then relaxed each glass's atoms and volume at 0 K. Springs kept the hot anions from pairing. So fast a quench leaves more disorder than a real glass has, and the composition may really crystallise or unmix.", "cell": "Number 5 of 6. One cell's values scatter about the glass's.", "atoms_in_the_cell": {"In": 30, "O": 57, "Sn": 2, "Zn": 8}, "structure": {"method": "A learned potential's quench, last relaxed in r²SCAN+rVV10 by our DFT code.", "cubic_cell_side_angstrom": 10.837, "positions_angstrom": {"In": [[4.16, 0.17, 10.36], [10.24, 9.24, 4.28], [5.19, 0.86, 4.77], [7.21, 8.75, 3.24], [10.69, 8.17, 1.32], [9.12, 6.14, 3.89], [9.38, 1.1, 7.16], [2.83, 7.85, 10.25], [3.54, 4.11, 5.34], [6.27, 2.24, 7.63], [8.46, 5.97, 0.84], [6.57, 4.02, 4.79], [1.4, 3.94, 7.79], [9.58, 3.21, 9.55], [0.77, 10.55, 9.77], [10.36, 6.75, 8.72], [4.79, 6.1, 7.69], [7.56, 3.06, 1.73], [4.72, 7.23, 4.78], [1.65, 0.59, 5.74], [8.03, 0.03, 10.07], [6.24, 8.31, 9.77], [9.48, 4.37, 6.43], [8.47, 1.2, 4.35], [9.98, 0.59, 1.6], [4.6, 4.08, 10.09], [2.44, 10.81, 2.32], [4.57, 9.54, 7.13], [1.52, 5.89, 3.09], [3.86, 3.09, 2.18]], "O": [[6.01, 8.72, 5.7], [10.42, 2.89, 7.57], [10.24, 6.61, 10.77], [3.65, 7.7, 6.67], [7.79, 1.1, 0.99], [2.33, 2.51, 6.54], [4.03, 6.2, 9.69], [8.06, 2.55, 6.05], [1.12, 8.35, 9.05], [8.08, 1.71, 8.75], [0.74, 4.08, 9.74], [1.82, 6.95, 1.12], [0.32, 4.59, 1.99], [4.34, 9.09, 9.21], [7.47, 9.59, 8.54], [5.85, 10.29, 3.37], [9.59, 8.09, 7.37], [9.37, 2.36, 2.75], [4.83, 4.36, 3.5], [6.11, 10.1, 0.1], [3.06, 4.99, 7.21], [2.89, 3.83, 0.48], [6.78, 6.53, 10.62], [1.16, 1.68, 1.97], [6.64, 7.2, 7.92], [10.83, 7.28, 3.4], [5.14, 2.76, 5.81], [5.9, 4.29, 8.45], [7.99, 5.37, 5.47], [5.8, 0.37, 6.73], [8.81, 10.35, 3.12], [2.79, 6.28, 4.59], [6.69, 2.15, 3.56], [5.63, 7.33, 2.93], [8.49, 8.03, 4.8], [2.92, 10.71, 7.23], [2.55, 9.77, 0.42], [8.68, 10.45, 5.89], [9.03, 5.07, 8.43], [8.62, 7.69, 2.02], [0.48, 5.79, 7.1], [10.56, 4.56, 4.59], [10.79, 1.48, 4.8], [0.54, 9.86, 2.45], [4.21, 1.1, 1.51], [9.87, 9.82, 0.04], [10.46, 1.54, 10.53], [7.71, 5.02, 2.69], [2.31, 1.16, 9.75], [3.17, 0.53, 4.2], [0.18, 0.05, 7.81], [5.29, 5.5, 5.75], [8.38, 4.05, 0.11], [4.79, 1.94, 9.2], [2.31, 3.6, 3.66], [5.64, 3.9, 1.05], [1.04, 9.37, 5.47]], "Sn": [[0.36, 3.01, 3.4], [7.79, 8.66, 6.71]], "Zn": [[6.13, 0.38, 1.76], [3.23, 1.59, 8.02], [0.5, 9.05, 7.25], [1.44, 2.48, 0.11], [5.76, 5.57, 2.19], [1.16, 5.26, 0.34], [2.02, 6.68, 6.38], [7.3, 5.56, 8.95]]}}, "density": {"method": "The volume that VASP's r²SCAN+rVV10 gave after the learned potential's quench.", "known_error": "It was 4% from the measured density (root mean square) in 45 oxide glasses and dense films.", "g_per_cm3": 6.68}, "thermal_conductivity": {"method": "Calculated by the harmonic theory of Allen and Feldman, in r²SCAN+rVV10 without spin, by our plane-wave PAW DFT code. That relaxed the cell's atoms again at its volume, to 0.003 eV/Å, and found its force constants by perturbation theory, at 500 eV and Γ. They were interpolated to 4×4×4 wavevectors, with the long-ranged forces of the Born charges. A mode's diffusivity sums its couplings to the others by the heat flux, and we gave that sum's delta function a Gaussian's standard deviation of 1 meV, which is four spacings of the lower half of the modes. The modes have Bose–Einstein statistics, and the structure is frozen at every temperature. Anharmonicity, the long free paths of sound waves, any electrons' heat and a film's interfaces are left out.", "known_error": "It usually reads low, and it failed its check on films. For about 55 bulk oxide glasses at room temperature, it gave a median 0.8 of the measured value, and 0.65 to 1.1 for eight in ten. About a quarter of those were measured as diffusivities, which we multiplied by our own heat capacities. For 19 oxide and nitride films the median was 0.8 too, but that range was 0.5 to 1.6, and it predicted the changes between one laboratory's films no better than assuming none. In–Zn and In–Ga–Zn oxides read 0.45 to 0.75, and no oxide of Hf or Zr could be checked. Other temperatures are nearly unchecked, and the cold values can be much lower still, as Si₃N₄'s was at 100 K.", "at_300_k_w_per_m_k": 0.797, "along_x_y_and_z_at_300_k_w_per_m_k": [0.764, 0.812, 0.815], "by_temperature_w_per_m_k": {"100 K": 0.452, "150 K": 0.593, "200 K": 0.689, "250 K": 0.754, "300 K": 0.797, "400 K": 0.849, "500 K": 0.876, "600 K": 0.892}}, "dielectric_response": {"method": "Perturbation theory in r²SCAN+rVV10 by our DFT code, on a shifted 2×2×2 mesh, with the ions' part from the harmonic modes at Γ. One soft mode can dominate that part in a cell.", "known_error": "These weren't themselves checked against measurements. In 356 oxide cells both constants were a median 2% above those of a method in VASP, whose static constant erred by about 25% against measured oxides. That one was 1.6 to 1.8 times too high for five of nine films with much La or Zr, and only 0.4 to 0.6 of the four highest measured constants, those of Nb₂O₅, SrTa₂O₆, LaLuO₃ and a bismuth borate.", "electronic_dielectric_constant": 4.55, "static_dielectric_constant": 14.6, "mean_born_charges_e": {"In": 3.24, "O": -2.15, "Sn": 4.23, "Zn": 2.1}}, "notes_on_the_results": {"remarks": ["3 of the 6 melts showed Bragg peaks at first, and ended amorphous only when cooled again, faster."]}, "run_times": ["r²SCAN+rVV10 relaxation, perturbation theory with a field and Allen–Feldman sums in our DFT code (97 atoms): 681 s on 16 vCPUs (AMD EPYC)."]}